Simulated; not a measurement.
{"formula": "Sr2AlO3F", "space_group": "P4/nmm", "property": "large polarons", "method": {"name": "r²SCAN, by Fröhlich's model and Feynman's solution of it, from the band masses, the Born charges and the vibrations at Γ", "program": "dft", "known_error": "In our tests on six simple semiconductors and halides, the electrons' coupling lay within 20% of the value that follows from measurements in five (listed by Devreese, arXiv:cond-mat/0004497) and was half of it in CuCl (whose measured phonon we took from memory), and holes, edges of d or f bands and compounds of Pb, Bi or Po weren't tested."}, "notes": ["Masses are in electron masses, at the polar phonons' energy from each band edge, and α is the Fröhlich coupling. The model leaves out short-range forces, which can trap a carrier whatever its α.", "The remaining notes are on the crystal's structure and ground state.", "The gap in r²SCAN is typically 20 to 30% too narrow, by our tests."], "structure": {"origin_choice": 2, "cell": {"a": 3.725, "c": 13.21}, "sites": [["Sr", "2c", 0.25, 0.25, 0.1018], ["Sr", "2c", 0.25, 0.25, 0.3765], ["Al", "2c", 0.25, 0.25, 0.7743], ["O", "2c", 0.25, 0.25, 0.9117], ["O", "4f", 0.75, 0.25, 0.2513], ["F", "2c", 0.25, 0.25, 0.5686]], "relaxed_in": "r²SCAN", "starting_structure": "a calculated one, made by putting other elements into a structure from the Materials Project or the Crystallography Open Database and relaxing it with the learned potential PET-OMat"}, "values": {"electron_frohlich_coupling": 2.71, "electron_polaron_binding_meV": 172, "electron_polaron_mass_m_e": 0.97, "hole_frohlich_coupling": 4.9, "hole_polaron_binding_meV": 318, "hole_polaron_mass_m_e": null, "mean_longitudinal_polar_phonon_meV": 61}, "ground_state": {"method": "r²SCAN", "program": "dft", "energy_above_hull_meV_per_atom": 17, "magnetic_order": "none"}, "notes_on_the_results": {"notes": ["ε∞ is 3.09 and ε₀ is 11.6, and 1/ε∞ − 1/ε₀, as a mean over directions, is 0.237. The longitudinal polar modes that screen most lie between 34 and 90 meV.", "Electrons, at Γ: the conductivity mass is 0.55, and α uses ⟨√m⟩² = 0.56. Summed over the polar modes, α is 2.71, and with a mean phonon of 61 meV the length √(ħ/2mω) is 10.6 Å. The polaron is bound by 172 meV, and its mass is 0.97.", "Holes, at A: the conductivity mass is 1.4, and α uses ⟨√m⟩² = 1.8, over 2 bands. Summed over the polar modes, α is 4.90, and with a mean phonon of 60 meV the length √(ħ/2mω) is 5.9 Å. The polaron is bound by 318 meV, and its mass is 23. With the band's anisotropy, the coupling is taken to add to the polaron's mass as α = 7.18 would in a round band. The bands' mixing, which is left out, would make the polaron heavier. By direction and band, the masses run from about 0.84 to 28 or more, so one mass stands for them only roughly. The polaron's mass counts as no value, since at so strong a coupling it rises steeply with any error in α, and the carrier may trap itself."]}, "run_times": {"this_property": ["r²SCAN DFPT Γ-point phonons, permittivity and Born charges with their ground state (14 atoms, 50 k-points, further k-points of its own for the field's response): 26 s on 16 vCPUs (Intel Xeon).", "r²SCAN single point with band energies, 2 runs (14 atoms, 50 k-points, bands at 49 k-points): 16 to 17 s each on 4 vCPUs (Intel Xeon).", "Together these used 9.1 vCPU-minutes."]}}